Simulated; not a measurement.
{"formula": "RbAgPu2S4", "space_group": "Cmcm", "property": "electric field gradients and quadrupole couplings", "method": {"name": "r²SCAN+rVV10", "program": "dft", "known_error": "In our tests on 74 crystals, none a known magnet or with a U, 83 quadrupole couplings lay typically 10% from the measured ones, but small ones can be far off, and in four salts with nearly degenerate d orbitals Fe's Mössbauer splittings were mostly 1.6 to 3 times too large."}, "notes": ["The gradients are for atoms at rest. Vzz is the tensor's principal value of largest size. A coupling is the size of eQVzz/h, for the isotope's tabulated quadrupole moment Q (Stone, IAEA, INDC(NDS)-0833, 2021). A site's number counts its element's sites in the structure's order.", "Spin–orbit coupling is left out, which can move the gradients at and beside Pu. In our tests it moved some heavy elements' by next to nothing, and Bi's in Bi₂Se₃ by over half.", "The gradients are those of the magnetic state, whose order, uneven filling of the orbitals or slight distortion can give a site a gradient or an asymmetry that the structure's symmetry forbids. Where it makes a site's atoms differ, the largest is given. An NQR line leaves out the hyperfine field of that order, which would split it.", "The remaining notes are on the crystal's structure and ground state.", "A partly filled 5f shell has several states in r²SCAN, and a calculation can end in one that is up to 0.1 eV per atom above the lowest, with another gap and another ranking of the magnetic orders.", "r²SCAN puts the filled 5f levels of plutonium too high and the empty ones too low, so the real gap may be much wider than r²SCAN's.", "The ground state's two gaps alone don't show whether spin–orbit coupling has inverted the bands.", "r²SCAN+rVV10 can choose the wrong magnetic order, or give one to a crystal that really has none."], "caution": "Some of these results are doubtful; see the notes after them.", "values": {"sites": {"Rb": {"Vzz_1e21_V_per_m2": 1.12, "asymmetry": 0.94, "Vzz_axis": "along c", "isotope": "87Rb", "quadrupole_coupling_size_MHz": 3.62, "highest_NQR_line_MHz": 2.06}, "Ag": {"Vzz_1e21_V_per_m2": -3.55, "asymmetry": 0.55}, "Pu": {"Vzz_1e21_V_per_m2": null}, "S1": {"Vzz_1e21_V_per_m2": -1.68, "asymmetry": 0.68, "isotope": "33S", "quadrupole_coupling_size_MHz": 2.82, "highest_NQR_line_MHz": 1.51}, "S2": {"Vzz_1e21_V_per_m2": 4.7, "asymmetry": 0.77, "isotope": "33S", "quadrupole_coupling_size_MHz": 7.89, "highest_NQR_line_MHz": 4.32}, "S3": {"Vzz_1e21_V_per_m2": 3.73, "asymmetry": 0.04, "isotope": "33S", "quadrupole_coupling_size_MHz": 6.26, "highest_NQR_line_MHz": 3.13}}}, "structure": {"cell": {"a": 4.122, "b": 13.923, "c": 14.135}, "sites": [["Rb", "4c", 0, 0.1163, 0.25], ["Ag", "4c", 0, 0.8389, 0.25], ["Pu", "8f", 0, 0.37, 0.062], ["S", "4a", 0, 0, 0], ["S", "4c", 0, 0.4408, 0.25], ["S", "8f", 0, 0.2594, 0.6023]], "relaxed_in": "r²SCAN+rVV10", "starting_structure": "a calculated one from the Alexandria database"}, "ground_state": {"method": "r²SCAN+rVV10", "program": "dft", "energy_above_hull_meV_per_atom": 14, "magnetic_order": "ferromagnetic", "kind_of_order_is_decided_in_this_method": false}, "notes_on_the_results": {"notes": ["In 10²¹ V/m², Vzz comes out as +11.3 (asymmetry 0.44) at Pu. That isn't given as a value, since the f shell may be partly filled, and this calculation can't be relied on for which of its orbitals are filled.", "Where the asymmetry is near 1, Vzz's sign and axis say little.", "The remaining notes are on the crystal's structure and ground state.", "The ground state's moments on plutonium are the spins alone, without the orbital moments that spin–orbit coupling brings. The real moments on plutonium, and their order, may be quite different, or they may vanish.", "The magnetic order is undecided, since the lowest states are too close to rank with confidence.", "The gap depends on the order: in r²SCAN+rVV10 and on the same k-points, another state, with opposed spins and no net moment, has a gap that is 0.42 eV wider."]}, "run_times": {"this_property": ["r²SCAN+rVV10 single point with electric field gradients (16 atoms, 96 k-points, spin-polarised): 90 s on 16 vCPUs (Intel Xeon)."]}}